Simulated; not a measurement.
{"formula": "Sc", "space_group": "P6_3/mmc", "property": "sound speeds, the Debye temperature, and rough estimates of the thermal conductivity", "method": {"name": "Christoffel's equation for sound, starting from the crystal as relaxed in revPBE", "program": "dft", "run_in": "revPBE", "by_quantity": ["Debye temperature, longitudinal speed of sound, transverse speed of sound: revPBE, from the elastic constants"], "in_general": "The elastic constants, from strained cells in the ground state's own method, give the speeds and the Debye temperature. Cahill's model gives the conductivity of a glass, and Slack's formula a rough one for the crystal, with no scattering calculated and the anharmonicity guessed from Poisson's ratio. In our test on 51 measured crystals, with r²SCAN's elastic constants, Slack's was typically off by a factor of 2.6, either way. The ground state's own program gives the stresses. Our own scripts fit the elastic constants to them, and apply the published formulas."}, "structure": {"cell": {"a": 3.335, "c": 5.282}, "sites": [["Sc", "2c", "1/3", "2/3", 0.25]], "relaxed_in": "revPBE", "starting_structure": "a measured one from the Crystallography Open Database"}, "values": {"longitudinal_sound_speed_of_a_polycrystal_in_km/s": 5.56, "shear_sound_speed_of_a_polycrystal_in_km/s": 3.15, "Debye_mean_of_the_sound_speeds_in_km/s": 3.49, "highest_sound_speed_in_any_direction_in_km/s": 5.68, "lowest_sound_speed_in_any_direction_in_km/s": 2.84, "acoustic_impedance_of_a_polycrystal_in_MRayl": 16.3, "Debye_temperature_from_the_elastic_constants_in_K": 354, "least_lattice_thermal_conductivity_at_300_K_by_Cahill's_model_in_W/(m_K)": 0.7, "lattice_thermal_conductivity_at_300_K_by_Slack's_formula_in_W/(m_K)": null}, "notes_on_the_results": {"notes": ["Sound, from the elastic constants by the DFT code's revPBE: in a polycrystal 5.56 km/s lengthwise and 3.15 in shear, from a bulk modulus of 51.9 GPa, a shear modulus of 29.1 GPa and a density of 2.93 g/cm³. Its acoustic impedance is 16.3 MRayl.", "The three waves' speeds in km/s are 5.52, 3.38 and 3.14 along a; 5.17, 3.38 and 3.38 along c. Over all directions they range from 2.84 to 5.68.", "Debye temperature: 354 K, from a mean speed of 3.49 km/s, which is over the single crystal's directions and weights the slowest waves most.", "Cahill's model gives 0.70 W/(m K) at 300 K for the conductivity that its lattice would have as a glass, which is roughly the least that it could have.", "In revPBE it is a metal, whose electrons carry and scatter heat, so Slack's estimate is left out."]}, "run_times": {"this_calculation": ["revPBE relaxation in a fixed cell for the elastic constants, 5 runs (2 atoms, 9,216 k-points, spin-polarised): from 7 s (1 step) to 40 s (3 steps) on 16 vCPUs (AMD EPYC), summing to 99 s."]}}